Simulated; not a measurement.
{"series": "Ions by the loss of Br from SiHFₙBr, in the gas", "what_changes": "the number of F ligands, n", "about": "These values are gathered from the members' own records, and the series may have further members that aren't given here. A pair of members is compared in the methods that have both. The methods disagree on it if two put it in opposite orders, each by more than any stated margin, and it's otherwise too close to tell if one is within that margin. Signs are counted likewise. A percentage is null where the mean size is within the margin. Agreement between methods doesn't show that they're right.", "quantities": [{"quantity": "the threshold at 0 K of dissociative attachment, with the electron on what is lost, in eV", "methods_and_checks": ["A threshold is the least energy that an electron has to bring for the parts at rest, with no barrier or resonance calculated, and a negative one means that the step gives out energy. Single points in PySCF, in a triple-zeta basis with diffuse functions (quadruple zeta for CCSD(T)), on ωB97X-D3(BJ) structures, with a shared spin–orbit shift and, unless the value is vertical, zero-point energy. A member may never have been made. Each ion has the lowest form that any start reached. Other isomers weren't searched for, and may lie lower. Thresholds of attachment aren't checked against measurements."], "members": [{"member": "e⁻ + SiHBr → SiH + Br⁻", "ωB97M-V": 0.52, "PBE0-D3(BJ)": 0.49, "r²SCAN-D4": 0.45, "B2GP-PLYP-D3(BJ)": 0.46, "CCSD(T)": 0.43}, {"member": "e⁻ + SiHFBr → SiHF + Br⁻", "ωB97M-V": -0.75, "PBE0-D3(BJ)": -0.37, "r²SCAN-D4": -0.25, "B2GP-PLYP-D3(BJ)": -0.53, "CCSD(T)": -0.67}, {"member": "e⁻ + SiHF2Br → SiHF2 + Br⁻", "ωB97M-V": 0.98, "PBE0-D3(BJ)": 0.88, "r²SCAN-D4": 0.84, "B2GP-PLYP-D3(BJ)": 0.92, "CCSD(T)": 0.96}], "agreement": {"margin": 0.05, "all methods": {"on_each_member's_sign": {"agree": 3, "disagree": 0}, "on_each_pair's_order": {"agree": 3, "disagree": 0}}, "PBE0-D3(BJ) against ωB97M-V": {"on_each_member's_sign": {"agree": 3, "disagree": 0}, "on_each_pair's_order": {"agree": 3, "disagree": 0}, "mean_difference": 0.0833, "mean_absolute_difference_as_percent_of_the_mean_size": 22.7, "mean_absolute_difference_in_changes_between_members_as_percent_of_their_mean_size": 27.7}, "r²SCAN-D4 against ωB97M-V": {"on_each_member's_sign": {"agree": 3, "disagree": 0}, "on_each_pair's_order": {"agree": 3, "disagree": 0}, "mean_difference": 0.0967, "mean_absolute_difference_as_percent_of_the_mean_size": 31.6, "mean_absolute_difference_in_changes_between_members_as_percent_of_their_mean_size": 37.0}, "B2GP-PLYP-D3(BJ) against ωB97M-V": {"on_each_member's_sign": {"agree": 3, "disagree": 0}, "on_each_pair's_order": {"agree": 3, "disagree": 0}, "mean_difference": 0.0333, "mean_absolute_difference_as_percent_of_the_mean_size": 15.1, "mean_absolute_difference_in_changes_between_members_as_percent_of_their_mean_size": 16.2}, "CCSD(T) against ωB97M-V": {"on_each_member's_sign": {"agree": 3, "disagree": 0}, "on_each_pair's_order": {"agree": 3, "disagree": 0}, "mean_difference": -0.01, "mean_absolute_difference_as_percent_of_the_mean_size": 8.4, "mean_absolute_difference_in_changes_between_members_as_percent_of_their_mean_size": 9.8}}}, {"quantity": "the threshold at 0 K of dissociative ionisation, in eV", "methods_and_checks": ["A threshold is the least energy that an electron has to bring for the parts at rest, with no barrier or resonance calculated, and a negative one means that the step gives out energy. Single points in PySCF, in a triple-zeta basis with diffuse functions (quadruple zeta for CCSD(T)), on ωB97X-D3(BJ) structures, with a shared spin–orbit shift and, unless the value is vertical, zero-point energy. A member may never have been made. Each ion has the lowest form that any start reached. Other isomers weren't searched for, and may lie lower. The check that follows covers only the members that are marked as within it. On 16 measured thresholds of dissociative ionisation (of halomethanes, three hydrides and three carbonyls), ωB97M-V is off by a mean of 0.25 eV (2.1%), which passes the limit of 3% that was set beforehand, as do its trends."], "members": [{"member": "e⁻ + SiHBr → SiH⁺ + Br + 2 e⁻", "ωB97M-V": 11.48, "PBE0-D3(BJ)": 11.83, "r²SCAN-D4": 11.98, "B2GP-PLYP-D3(BJ)": 11.56, "CCSD(T)": 11.61}, {"member": "e⁻ + SiHFBr → SiHF⁺ + Br + 2 e⁻", "ωB97M-V": 11.93, "PBE0-D3(BJ)": 12.21, "r²SCAN-D4": 12.28, "B2GP-PLYP-D3(BJ)": 12.03, "CCSD(T)": 12.08}, {"member": "e⁻ + SiHF2Br → SiHF2⁺ + Br + 2 e⁻", "ωB97M-V": 12.48, "PBE0-D3(BJ)": 12.65, "r²SCAN-D4": 12.7, "B2GP-PLYP-D3(BJ)": 12.52, "CCSD(T)": 12.57}], "agreement": {"margin": 0.05, "all methods": {"on_each_member's_sign": {"agree": 3, "disagree": 0}, "on_each_pair's_order": {"agree": 3, "disagree": 0}}, "PBE0-D3(BJ) against ωB97M-V": {"on_each_member's_sign": {"agree": 3, "disagree": 0}, "on_each_pair's_order": {"agree": 3, "disagree": 0}, "mean_difference": 0.267, "mean_absolute_difference_as_percent_of_the_mean_size": 2.2, "mean_absolute_difference_in_changes_between_members_as_percent_of_their_mean_size": 18.0}, "r²SCAN-D4 against ωB97M-V": {"on_each_member's_sign": {"agree": 3, "disagree": 0}, "on_each_pair's_order": {"agree": 3, "disagree": 0}, "mean_difference": 0.357, "mean_absolute_difference_as_percent_of_the_mean_size": 3.0, "mean_absolute_difference_in_changes_between_members_as_percent_of_their_mean_size": 28.0}, "B2GP-PLYP-D3(BJ) against ωB97M-V": {"on_each_member's_sign": {"agree": 3, "disagree": 0}, "on_each_pair's_order": {"agree": 3, "disagree": 0}, "mean_difference": 0.0733, "mean_absolute_difference_as_percent_of_the_mean_size": 0.6, "mean_absolute_difference_in_changes_between_members_as_percent_of_their_mean_size": 6.0}, "CCSD(T) against ωB97M-V": {"on_each_member's_sign": {"agree": 3, "disagree": 0}, "on_each_pair's_order": {"agree": 3, "disagree": 0}, "mean_difference": 0.123, "mean_absolute_difference_as_percent_of_the_mean_size": 1.0, "mean_absolute_difference_in_changes_between_members_as_percent_of_their_mean_size": 6.0}}}, {"quantity": "the threshold at 0 K of dissociative attachment, with the electron on what remains, in eV", "methods_and_checks": ["A threshold is the least energy that an electron has to bring for the parts at rest, with no barrier or resonance calculated, and a negative one means that the step gives out energy. Single points in PySCF, in a triple-zeta basis with diffuse functions (quadruple zeta for CCSD(T)), on ωB97X-D3(BJ) structures, with a shared spin–orbit shift and, unless the value is vertical, zero-point energy. A member may never have been made. Each ion has the lowest form that any start reached. Other isomers weren't searched for, and may lie lower. Thresholds of attachment aren't checked against measurements."], "members": [{"member": "e⁻ + SiHBr → SiH⁻ + Br", "ωB97M-V": 2.62, "PBE0-D3(BJ)": 2.4, "r²SCAN-D4": 2.32, "B2GP-PLYP-D3(BJ)": 2.55, "CCSD(T)": 2.45}, {"member": "e⁻ + SiHFBr → SiHF⁻ + Br", "ωB97M-V": 1.86, "PBE0-D3(BJ)": 2.01, "r²SCAN-D4": 2.1, "B2GP-PLYP-D3(BJ)": 2.03, "CCSD(T)": 1.91}, {"member": "e⁻ + SiHF2Br → SiHF2⁻ + Br", "ωB97M-V": 2.39, "PBE0-D3(BJ)": 2.53, "r²SCAN-D4": 2.65, "B2GP-PLYP-D3(BJ)": 2.55, "CCSD(T)": 2.51}], "agreement": {"margin": 0.05, "all methods": {"on_each_member's_sign": {"agree": 3, "disagree": 0}, "on_each_pair's_order": {"agree": 2, "disagree": 1}}, "PBE0-D3(BJ) against ωB97M-V": {"on_each_member's_sign": {"agree": 3, "disagree": 0}, "on_each_pair's_order": {"agree": 2, "disagree": 1}, "mean_difference": 0.0233, "mean_absolute_difference_as_percent_of_the_mean_size": 7.4, "mean_absolute_difference_in_changes_between_members_as_percent_of_their_mean_size": 48.7}, "r²SCAN-D4 against ωB97M-V": {"on_each_member's_sign": {"agree": 3, "disagree": 0}, "on_each_pair's_order": {"agree": 2, "disagree": 1}, "mean_difference": 0.0667, "mean_absolute_difference_as_percent_of_the_mean_size": 11.6, "mean_absolute_difference_in_changes_between_members_as_percent_of_their_mean_size": 73.7}, "B2GP-PLYP-D3(BJ) against ωB97M-V": {"on_each_member's_sign": {"agree": 3, "disagree": 0}, "on_each_pair's_order": {"agree": 2, "disagree": 0, "too_close_to_tell": 1}, "mean_difference": 0.0867, "mean_absolute_difference_as_percent_of_the_mean_size": 5.8, "mean_absolute_difference_in_changes_between_members_as_percent_of_their_mean_size": 31.6}, "CCSD(T) against ωB97M-V": {"on_each_member's_sign": {"agree": 3, "disagree": 0}, "on_each_pair's_order": {"agree": 2, "disagree": 1}, "mean_difference": 0.0, "mean_absolute_difference_as_percent_of_the_mean_size": 4.9, "mean_absolute_difference_in_changes_between_members_as_percent_of_their_mean_size": 38.2}}}]}